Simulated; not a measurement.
{"material": "amorphous SiO₂/largely crystalline HfO₂ with an oxide layer of 50% Cs and 50% Hg", "family": "dipole layers between amorphous silica and largely crystalline hafnia", "design": {"dopant": "Hg", "codopant": "Cs", "share": 50}, "added_cations_1e14_per_cm2": {"Cs": 3.63, "Hg": 3.63}, "method": "Learned potentials made this structure. NEP89 quenched the two films, and PET-MAD relaxed them, and then, with every mass set to 25 u, melted the middle of the stack at 5000 K, held it at 3200 K for 4.5 ps, cooled it to 1400 K in 9 ps and then to 100 K, and relaxed it. r²SCAN at 500 eV (PAW, Γ point, dipole correction) then relaxed it for up to 12 steps, towards 0.12 eV/Å. Atoms tagged 0 stayed where the potentials put them, and those tagged 2 moved as one body. The undoped stacks' and crystalline oxides' values were calculated beforehand in the DFT code, with the same PAW files. A threshold shift is the vacuum step of a blank, which is the same stack with a layer of HfO₂, less this stack's.", "check_against_measurements": "This method missed its check: for six elements, differences between mean shifts were 0.32 V off, where 0.25 was allowed and predicting no change gives 0.44. That supports a large change's direction, and not its size. The other quantities are unchecked. No measured shift was compared for Cs. No measured shift was compared for Hg.", "limits": "There is no silicon channel, gate metal or fixed charge, and the layer was put at the interface by hand. The potentials have no explicit long-range electrostatics. PET-MAD's energies favour large dipoles more than r²SCAN's do, so it probably exaggerates differences between layers. The slab's free faces can set its gap. The melt's height is fixed by an assumed volume for each oxide, which the added thickness mostly repeats.", "note": "This is one small glass. Its step scatters from glass to glass by 0.6 to 1.2 V, depending on the layer, so only the mean of many is a prediction. A state's shares are as the DFT code divides it among the atoms, and another division would give other shares.", "zero_of_the_shifts": "The blank only adds HfO₂ to HfO₂, which should shift nothing, yet its vacuum step lies 0.26 ± 0.05 V from that of the stack with no layer, for an unknown cause. So the zero of these shifts is unsure by about that much, and those from the blank were mostly more negative than the measured ones.", "threshold_shift_of_all_cells_V": {"mean": -1.656, "standard_error": 0.107, "cells": 99, "mean_from_the_stack_with_no_layer": -1.392}, "r2SCAN": {"vacuum_step_hafnia_less_silica_eV": 2.891, "slab_gap_eV": 1.002, "highest_filled_state_shares": {"O": 0.88, "Si": 0.0, "Hf": 0.02, "Hg": 0.09, "Cs": 0.02}, "lowest_empty_state_shares": {"O": 0.7, "Si": 0.27, "Hf": 0.0, "Hg": 0.01, "Cs": 0.01}, "threshold_shift_V": -3.946, "largest_force_left_eV_per_angstrom": 1.453, "dopants": {"Cs": {"effective_coordination_number": 4.1, "oxygen_bond_angstrom": 2.901, "share_of_its_oxygens_on_Si": 0.08, "share_of_its_oxygens_on_Hf": 0.77}, "Hg": {"effective_coordination_number": 1.61, "oxygen_bond_angstrom": 2.169, "share_of_its_oxygens_on_Si": 0.0, "share_of_its_oxygens_on_Hf": 0.71}}, "Si_O_Si_bridges": 48, "oxygens_on_one_Si": 0, "O_O_bonds": 2}, "structure_from_the_learned_potentials": {"cell_angstrom": [10.5, 10.5, 30.0], "elements": "O Si O O O Si Si Si Si O O Si O O Si O O Si O O O Si O O O O O Si Si Si O O O O O Si O Si O Si O O O Si Si O O O Si Si O O Si O Si O O O O O O Si O O Si O O O O O O Si Hf O O Hf O Hf O Hf O O Hf O Hf O O O O O Hf Hf Hf O O Hf O O O Hf O Hf O Hf O O O O Hf Hf Hf Hf O Hf O O O Hf O O O O O Hf O Hf O O O O Hf O O O O Hf O O O O O Hf O O Hg O O O Cs Hg O O O Cs Cs Hg Hg Cs", "tags": "00010110100001111010110111100011010001011100000110011110100001100101011122221121112222111111222122112222111122111222211221212211111221112122221111111111111111", "positions_angstrom": [[9.705, 2.914, 5.364], [5.353, 4.503, 6.775], [2.316, 9.972, 5.889], [6.117, 3.739, 10.707], [0.91, 6.389, 7.704], [9.241, 6.279, 11.893], [5.24, 10.455, 11.788], [0.956, 6.766, 6.105], [1.625, 7.052, 11.728], [6.154, 0.969, 7.97], [7.594, 1.298, 5.802], [10.492, 2.656, 8.514], [0.578, 3.699, 7.419], [7.642, 8.638, 10.364], [4.928, 2.656, 10.957], [1.521, 7.237, 10.128], [2.189, 10.09, 10.297], [9.18, 1.547, 6.141], [5.278, 10.095, 10.204], [6.654, 5.392, 6.395], [3.684, 3.494, 11.579], [2.283, 9.912, 11.909], [1.204, 1.643, 8.892], [3.748, 10.374, 12.42], [8.122, 7.324, 12.58], [5.598, 1.547, 11.951], [9.915, 4.478, 17.192], [7.882, 5.614, 7.401], [3.874, 9.891, 6.425], [2.011, 6.292, 8.89], [0.184, 6.766, 12.406], [6.439, 6.268, 10.086], [5.508, 2.968, 6.258], [2.606, 5.787, 12.037], [10.183, 0.298, 5.791], [0.75, 9.684, 6.354], [4.953, 0.424, 5.723], [7.753, 7.188, 9.654], [9.308, 1.839, 7.739], [2.392, 4.393, 11.193], [10.156, 0.072, 10.266], [2.243, 4.825, 9.63], [0.666, 5.363, 5.282], [6.073, 1.426, 6.405], [3.725, 6.947, 6.588], [9.153, 5.271, 6.556], [5.13, 4.514, 8.396], [1.072, 3.681, 11.782], [10.002, 3.42, 11.453], [10.303, 4.247, 6.098], [4.221, 5.457, 6.13], [9.883, 3.352, 9.85], [0.989, 0.086, 9.303], [9.574, 1.981, 12.09], [6.317, 4.747, 9.463], [3.804, 10.355, 7.989], [9.107, 4.655, 12.108], [2.442, 7.147, 5.652], [4.506, 8.368, 6.35], [0.769, 9.697, 7.987], [0.193, 8.203, 5.888], [7.758, 8.851, 11.976], [6.31, 9.426, 12.5], [7.91, 7.113, 8.051], [4.909, 0.551, 8.939], [0.985, 0.182, 12.541], [7.689, 4.542, 8.622], [4.374, 1.931, 9.633], [3.37, 6.848, 8.184], [2.244, 8.364, 12.395], [9.087, 6.514, 10.303], [10.021, 0.431, 11.839], [0.884, 6.564, 24.279], [0.875, 2.562, 22.711], [0.883, 5.087, 22.895], [4.382, 1.31, 24.292], [4.456, 0.938, 19.015], [2.664, 10.257, 19.345], [2.633, 5.414, 24.712], [0.872, 2.277, 20.568], [0.966, 6.169, 18.949], [9.598, 1.2, 20.736], [6.131, 3.974, 23.185], [6.134, 0.162, 24.718], [0.88, 1.307, 24.291], [7.88, 10.341, 22.897], [4.432, 8.937, 19.061], [0.992, 3.663, 19.125], [2.642, 8.98, 20.999], [6.075, 4.712, 17.149], [6.179, 4.925, 19.213], [4.391, 2.335, 20.58], [7.882, 6.563, 24.282], [4.378, 7.811, 22.704], [0.882, 10.342, 22.89], [9.674, 4.942, 19.285], [2.63, 2.604, 24.666], [7.877, 2.564, 22.706], [3.656, 10.149, 16.202], [9.594, 10.256, 19.235], [6.134, 7.853, 24.659], [7.881, 1.312, 24.29], [4.383, 10.338, 22.903], [2.632, 3.972, 23.19], [9.644, 3.715, 21.008], [7.744, 0.916, 19.02], [2.642, 3.709, 21.118], [6.129, 6.447, 20.666], [6.131, 9.225, 23.187], [9.631, 9.228, 23.176], [6.101, 10.24, 19.533], [2.613, 4.986, 19.551], [6.115, 1.174, 20.954], [4.382, 6.558, 24.287], [2.625, 7.856, 24.657], [9.624, 2.608, 24.668], [7.877, 7.813, 22.697], [0.872, 7.593, 20.532], [0.904, 8.921, 19.026], [9.633, 5.418, 24.709], [4.381, 5.087, 22.896], [2.659, 1.201, 20.806], [9.632, 7.859, 24.647], [4.383, 7.563, 20.544], [4.378, 2.56, 22.706], [2.63, 9.224, 23.182], [9.67, 6.428, 20.743], [4.257, 6.17, 18.969], [0.91, 0.893, 19.025], [6.098, 8.949, 21.091], [7.907, 7.522, 20.535], [9.633, 0.164, 24.707], [6.132, 5.412, 24.71], [7.892, 3.653, 19.082], [9.632, 8.957, 20.974], [7.866, 2.315, 20.578], [2.627, 0.162, 24.71], [4.254, 3.688, 19.089], [7.881, 5.091, 22.894], [0.884, 7.813, 22.693], [6.129, 2.604, 24.661], [9.63, 3.976, 23.191], [6.113, 3.713, 20.982], [9.605, 5.378, 16.136], [4.68, 6.034, 16.533], [2.564, 10.423, 17.128], [2.62, 6.453, 20.92], [9.42, 10.27, 17.18], [8.056, 2.424, 16.41], [3.239, 8.062, 15.896], [7.766, 8.92, 19.096], [7.948, 6.152, 18.935], [8.893, 9.911, 12.425], [7.763, 7.806, 16.501], [3.176, 2.551, 16.532], [0.723, 6.748, 16.041], [0.644, 9.369, 16.503], [5.432, 5.834, 13.123]]}, "structure_after_r2SCAN": {"cell_angstrom": [10.5, 10.5, 30.0], "elements": "O Si O O O Si Si Si Si O O Si O O Si O O Si O O O Si O O O O O Si Si Si O O O O O Si O Si O Si O O O Si Si O O O Si Si O O Si O Si O O O O O O Si O O Si O O O O O O Si Hf O O Hf O Hf O Hf O O Hf O Hf O O O O O Hf Hf Hf O O Hf O O O Hf O Hf O Hf O O O O Hf Hf Hf Hf O Hf O O O Hf O O O O O Hf O Hf O O O O Hf O O O O Hf O O O O O Hf O O Hg O O O Cs Hg O O O Cs Cs Hg Hg Cs", "tags": "00010110100001111010110111100011010001011100000110011110100001100101011122221121112222111111222122112222111122111222211221212211111221112122221111111111111111", "positions_angstrom": [[9.705, 2.914, 5.364], [5.353, 4.503, 6.775], [2.316, 9.972, 5.889], [6.116, 3.735, 10.694], [0.91, 6.389, 7.704], [9.195, 6.248, 11.916], [5.265, 10.452, 11.779], [0.956, 6.766, 6.105], [1.594, 7.044, 11.729], [6.154, 0.969, 7.97], [7.594, 1.298, 5.802], [10.492, 2.656, 8.514], [0.578, 3.699, 7.419], [7.661, 8.638, 10.353], [4.919, 2.665, 10.952], [1.512, 7.23, 10.113], [2.211, 10.104, 10.274], [9.18, 1.547, 6.141], [5.31, 10.104, 10.186], [6.654, 5.392, 6.395], [3.664, 3.477, 11.553], [2.283, 9.935, 11.899], [1.204, 1.643, 8.892], [3.77, 10.341, 12.378], [8.067, 7.287, 12.554], [5.58, 1.556, 11.942], [7.805, 4.915, 16.545], [7.882, 5.614, 7.401], [3.874, 9.891, 6.425], [2.011, 6.292, 8.89], [0.146, 6.746, 12.37], [6.404, 6.288, 10.042], [5.508, 2.968, 6.258], [2.569, 5.783, 12.016], [10.183, 0.298, 5.791], [0.75, 9.684, 6.354], [4.953, 0.424, 5.723], [7.747, 7.184, 9.668], [9.308, 1.839, 7.739], [2.388, 4.399, 11.188], [10.149, 0.07, 10.241], [2.244, 4.817, 9.603], [0.666, 5.363, 5.282], [6.073, 1.426, 6.405], [3.725, 6.947, 6.588], [9.153, 5.271, 6.556], [5.13, 4.514, 8.396], [1.075, 3.638, 11.742], [9.996, 3.4, 11.448], [10.303, 4.247, 6.098], [4.221, 5.457, 6.13], [9.877, 3.354, 9.831], [0.992, 0.085, 9.314], [9.535, 1.963, 12.052], [6.315, 4.758, 9.476], [3.804, 10.355, 7.989], [9.106, 4.616, 12.105], [2.442, 7.147, 5.652], [4.506, 8.368, 6.35], [0.769, 9.697, 7.987], [0.193, 8.203, 5.888], [7.766, 8.817, 11.982], [6.342, 9.454, 12.482], [7.91, 7.113, 8.051], [4.909, 0.551, 8.939], [1.009, 0.264, 12.486], [7.689, 4.542, 8.622], [4.382, 1.932, 9.615], [3.37, 6.848, 8.184], [2.162, 8.396, 12.343], [9.048, 6.455, 10.31], [10.02, 0.418, 11.83], [-0.761, 6.827, 23.753], [-0.769, 2.825, 22.185], [-0.761, 5.35, 22.369], [2.737, 1.573, 23.765], [2.848, 1.22, 18.514], [1.023, 10.565, 18.815], [0.989, 5.677, 24.185], [-0.784, 2.567, 20.042], [-0.678, 6.433, 18.303], [7.957, 1.458, 20.246], [4.487, 4.237, 22.659], [4.489, 0.425, 24.191], [-0.764, 1.57, 23.764], [6.235, 10.604, 22.37], [2.779, 9.222, 18.515], [-0.667, 3.958, 18.573], [1.001, 9.246, 20.46], [4.513, 5.004, 16.579], [4.528, 5.204, 18.69], [2.762, 2.598, 20.07], [6.238, 6.826, 23.755], [2.734, 8.074, 22.177], [-0.763, 10.605, 22.363], [7.991, 5.196, 18.702], [0.986, 2.867, 24.139], [6.232, 2.827, 22.179], [2.058, 10.684, 15.771], [7.982, 10.502, 18.775], [4.49, 8.116, 24.133], [6.236, 1.575, 23.763], [2.738, 10.602, 22.376], [0.987, 4.235, 22.663], [7.984, 3.982, 20.455], [6.12, 1.171, 18.513], [0.996, 3.979, 20.568], [4.457, 6.702, 20.158], [4.487, 9.488, 22.661], [7.986, 9.491, 22.649], [4.467, 10.511, 19.045], [0.983, 5.229, 18.998], [4.487, 1.438, 20.454], [2.738, 6.821, 23.76], [0.981, 8.119, 24.13], [7.98, 2.871, 24.141], [6.233, 8.076, 22.17], [-0.762, 7.874, 20.015], [-0.724, 9.196, 18.496], [7.988, 5.682, 24.183], [2.736, 5.35, 22.37], [1.014, 1.478, 20.267], [7.988, 8.122, 24.12], [2.724, 7.837, 20.004], [2.734, 2.823, 22.18], [0.986, 9.488, 22.655], [8.062, 6.677, 20.149], [2.634, 6.445, 18.41], [-0.764, 1.174, 18.514], [4.436, 9.196, 20.562], [6.248, 7.769, 20.04], [7.988, 0.427, 24.181], [4.488, 5.675, 24.183], [6.274, 3.902, 18.514], [8.012, 9.204, 20.459], [6.238, 2.591, 20.062], [0.983, 0.425, 24.184], [2.624, 3.958, 18.556], [6.237, 5.354, 22.368], [-0.76, 8.076, 22.166], [4.484, 2.868, 24.134], [7.985, 4.239, 22.664], [4.488, 3.979, 20.433], [8.395, 5.864, 15.508], [3.091, 6.374, 15.995], [0.926, 10.963, 16.625], [0.953, 6.708, 20.336], [7.811, 10.431, 16.694], [6.604, 2.34, 16.045], [1.842, 8.582, 15.554], [6.133, 9.182, 18.614], [6.26, 6.427, 18.455], [8.927, 9.864, 12.393], [6.225, 8.143, 16.11], [2.149, 2.9, 15.978], [-0.413, 7.06, 16.1], [-0.921, 9.695, 15.885], [5.926, 5.35, 14.093]]}, "run_times": ["melt and quench of 2 cells with the learned potential PET-MAD, 64 runs (158 atoms): 2,548 to 8,130 s each on 4 vCPUs (AMD EPYC, Intel Xeon).", "r²SCAN relaxation, 119 runs (158 atoms): 164 to 1,508 s each on 16 vCPUs (AMD EPYC, Intel Xeon).", "HSE06 single point, 3 runs (158 atoms): 474 to 675 s each on 16 vCPUs (AMD EPYC)."]}